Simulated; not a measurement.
{"formula": "Co2Ir", "space_group": "Pnma", "property": "Mössbauer parameters", "of": {"nucleus": "193Ir"}, "method": {"name": "r²SCAN", "program": "dft", "known_error": "These runs use the DFT code's usual PAW data, as the ground state did."}, "notes": ["The hyperfine field rests on the calculated magnetic order, leaves out its orbital and dipolar parts, which can be as large, and isn't given as a value. It has hardly been tested at this nucleus, and may be several times off.", "Spin–orbit coupling is left out, which can move the gradients at and beside Ir. In our tests it moved some heavy elements' by next to nothing, and Bi's in Bi₂Se₃ by over half.", "The gradients are those of the magnetic state, whose order, uneven filling of the orbitals or slight distortion can give a site a gradient or an asymmetry that the structure's symmetry forbids.", "The remaining notes are on the crystal's structure and ground state.", "r²SCAN puts the magnetic metals Cr, Fe and Co too low in energy beside many of their compounds, so one that has been made can seem unstable, most of all where that element is among its competing phases.", "The magnetic orders were compared without spin–orbit coupling, which is strong on Ir, and can change which is lowest.", "r²SCAN can give a metal moments that are too large, or that the real one lacks, and can choose the wrong order."], "caution": "The crystal's structure or ground state is in some doubt; see the notes after the results.", "values": {"sites": {"Ir": {"isomer_shift_mm_per_s": 0.55, "quadrupole_splitting_mm_per_s": 0.46, "Vzz_1e21_V_per_m2": 2.77, "asymmetry": 0.7, "Vzz_axis": "at 57° to its shortest bond (to Co)", "contact_hyperfine_field_T": null}}}, "structure": {"cell": {"a": 5.185, "b": 3.672, "c": 7.763}, "sites": [["Co", "4c", 0.1231, 0.25, 0.0826], ["Co", "4c", 0.119, 0.25, 0.7504], ["Ir", "4c", 0.134, 0.25, 0.4126]], "relaxed_in": "r²SCAN", "starting_structure": "a calculated one from the Alexandria database"}, "ground_state": {"method": "r²SCAN", "program": "dft", "energy_above_hull_meV_per_atom": 47, "magnetic_order": "ferromagnetic"}, "notes_on_the_results": {"notes": ["The parameters are for atoms at rest. Velocities are for the γ ray of 73 keV. The splitting has the sign of eQVzz, for the ground level's tabulated quadrupole moment Q of +751 mb (Stone, IAEA, INDC(NDS)-0833, 2021).", "At Ir the calculation gives a contact hyperfine field of −85.3 T, counted as positive along the crystal's net spin moment.", "By Löwdin's projections in the DFT code, Ir's d orbitals hold 8.11 electrons, and dxy + dx²−y² − (dxz + dyz)/2 − dz² is −0.06, with z along the axis of Vzz. These counts move charge from anions to cations, so they compare only between sites with like neighbours, and to about 0.03 electron. A positive imbalance makes Vzz more positive, but uneven p orbitals, which aren't counted, often outweigh it.", "The isomer shift is against Ir metal, from the density at the nucleus by a straight line that is fitted to the measured shifts of 7 sites. So few sites make the known error itself unsure, and five of them are complex ions, which we calculated in salts of our own choice.", "The remaining notes are on the crystal's structure and ground state.", "Another structure of this formula, one from Alexandria in space group Cm, lies 25 meV per atom below the crystal."]}, "run_times": {"this_property": ["r²SCAN single point with electric field gradients (12 atoms, 1,248 k-points, spin-polarised): 2.2 min on 16 vCPUs (Intel Xeon).", "r²SCAN single point with electric field gradients on a coarser k-mesh as a check (12 atoms, 600 k-points, spin-polarised): 4.2 min on 4 vCPUs (Intel Xeon).", "r²SCAN single point (12 atoms, 600 k-points, spin-polarised): 1.7 min on 16 vCPUs (Intel Xeon).", "Together these used 79 vCPU-minutes."]}}